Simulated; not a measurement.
{"formula": "La4As2SeS", "space_group": "Imma", "property": "relaxed structure and formation energy", "method": {"name": "r²SCAN+rVV10", "program": "dft"}, "notes": ["A learned potential took the relaxation's first steps, and DFT finished it. No distortion of lower symmetry was looked for, except any that an order of spins or orbitals brings, so the crystal may be unstable against one.", "The hull is built from a list of measured and predicted phases of these elements, in the same method. Most of those were relaxed by a learned potential and then loosely by DFT, which in a few left the potential's cell as it was.", "The states at the Fermi level are averaged over about 0.1 eV.", "A label such as La1 counts that element's sites, in the structure's order.", "The formation energy is relative to double hcp La, grey As, trigonal Se and orthorhombic S₈.", "Our list of phases has no other structure of this formula, so none was compared."], "structure": {"cell": {"a": 8.588, "b": 8.606, "c": 12.151}, "sites": [["La", "8h", 0, 0.0051, 0.2505], ["La", "8i", 0.2492, 0.25, 0.4974], ["As", "4a", 0, 0, 0], ["As", "4c", 0.25, 0.25, 0.25], ["Se", "4d", 0.25, 0.25, 0.75], ["S", "4b", 0, 0, 0.5]], "relaxed_in": "r²SCAN+rVV10", "before_relaxation": {"source": "a calculated one from the Alexandria database", "space_group": "Imma", "cell": {"a": 8.614, "b": 8.638, "c": 12.199}, "sites": [["La", "8h", 0, 0.0051, 0.2507], ["La", "8i", 0.2488, 0.25, 0.4975], ["As", "4a", 0, 0, 0], ["As", "4c", 0.25, 0.25, 0.25], ["Se", "4d", 0.25, 0.25, 0.75], ["S", "4b", 0, 0, 0.5]]}}, "values": {"formation_energy_eV_per_atom": -2.14, "energy_above_hull_meV_per_atom": 5, "cohesive_energy_eV_per_atom": 5.74, "band_gap_eV": 0.0, "states_at_fermi_level_per_eV_per_atom": 0.39, "unenhanced_sommerfeld_coefficient_mJ_per_K2_per_mol_of_atoms": 0.93, "density_g_per_cm3": 6.04, "volume_Å3_per_atom": 28.06, "magnetic_order": "none", "dimensions_of_bonding": 3, "is_polar": false, "nearest_neighbours_Å": {"La–As": 3.01, "La–S": 3.03, "La–Se": 3.07}, "neighbours": {"La1": "3 As (2 at 3.01 and 1 at 3.04 Å), 1 S at 3.03 Å and 2 Se at 3.07 Å [LaAs₃SSe₂ octahedron]", "La2": "3 As (1 at 3.01 and 2 at 3.04 Å), 2 S at 3.04 Å and 1 Se at 3.07 Å [LaAs₃S₂Se octahedron]", "As1": "6 La at 3.04 Å", "As2": "6 La at 3.01 Å", "Se": "6 La at 3.07 Å", "S": "6 La (2 at 3.03 and 4 at 3.04 Å)"}, "lowest_mixture_of_other_formulas": [{"formula": "La3As2Se", "space_group": "Immm", "share_of_atoms": 0.75, "formation_energy_eV_per_atom": -2.037, "structure_is_from": "Alexandria"}, {"formula": "LaS", "space_group": "Fm-3m", "share_of_atoms": 0.25, "formation_energy_eV_per_atom": -2.466, "structure_is_from": "the Materials Project"}], "energy_above_that_mixture_meV_per_atom": 5}, "notes_on_the_results": {"notes": ["Through its 3 As, 2 Se and 1 S, La1 shares edges with 12 La, and corners with 6 La (La–As/S/Se–La 180°). Through its 3 As, 1 Se and 2 S, La2 shares edges with 12 La, and corners with 6 La (La–As/S/Se–La 180°).", "No lower state came from starting with parallel spins."], "on_the_method": {"known_error": "On compounds with a large volume per atom in our tests, it missed measured formation enthalpies by 0.06 eV per atom and volumes by 1.7% on average. Its competing phases and elements may have used any of our builds. Put on one zero, their energies agreed within 0.13 meV per atom in nine of ten, but about one magnetic run in fifty ended in another state."}}, "run_times": {"relaxation_and_ground_state": ["The learned potential PET-MAD, first guess at the structure, which DFT may not use (16 atoms): 10 s on 4 vCPUs (AMD EPYC).", "r²SCAN+rVV10 single point, 2 runs (16 atoms): 17 s (72 k-points, light settings) and 53 s (3×3×3 k-mesh, spin-polarised) on 4 vCPUs (AMD EPYC).", "r²SCAN+rVV10 single point, 3 runs (16 atoms): from 12 s (72 k-points, spin-polarised, light settings) to 16 s (192 k-points) on 16 vCPUs (AMD EPYC), summing to 42 s.", "r²SCAN+rVV10 relaxation, 2 runs (16 atoms, 4 steps): 17 s (108 k-points) and 22 s (192 k-points) on 16 vCPUs (AMD EPYC).", "r²SCAN+rVV10 single point with band energies (16 atoms, 5×5×5 k-mesh, bands at 95 k-points): 30 s on 16 vCPUs (AMD EPYC).", "Together these used 35 vCPU-minutes."]}}